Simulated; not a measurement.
{"fragment": "CH2CH", "formula": "C2H3", "face": "CoAl(110)", "about": "Part of a network of reactions for the thermal atomic layer deposition of CoAl on itself. The slab was cut from the crystal at rev-vdW-DF2's lattice (a = 2.839 Å), and is 6.2 Å thick, with its lowest 50% of atoms held and Al and Co outermost. It's the face that NiAl and RhAl have lowest in rev-vdW-DF2, and its surface energy is 5% above that of CoAl's own lowest, (210), at the middle of the film's range of chemical potentials. In rev-vdW-DF2's tests of this slab with Cl, CO and an adatom, a finer k-mesh than the energies' moved an energy of adsorption by up to 0.02 eV (0.8%), a wider cell (where the site was the same) by 0.006 eV (0.3%), and more held layers by 0.04 eV (1.9%), where the percentages are of those energies' mean size. The clean slab has no moment in rev-vdW-DF2, but r²SCAN+rVV10 has a magnetic state that is 41 meV an atom lower, which isn't used.", "method": "Plane-wave PAW DFT. rev-vdW-DF2 made the structures and vibrations, from starts that learned potentials proposed, and r²SCAN+rVV10, optB88-vdW and RPBE are single points on those structures. optB88-vdW is close kin to rev-vdW-DF2, so their agreement shows little, and RPBE has no dispersion, so it binds large fragments too weakly. A star marks what is adsorbed. Each fragment is alone in its cell on a clean face, where a film that grows is crowded and rough. Energies are electronic, with no zero-point energy unless they say so. The slab is Al32Co32, with its lowest 32 atoms held, in a cell of 0.91 nm² by 22.5 Å, with a dipole correction. Its k-mesh is 2×2 shifted for structures and 3×3 shifted for energies, which are extrapolated from a Gaussian smearing of 0.2 eV. Each energy had a search for lower electronic states. rev-vdW-DF2's also tested for a magnet, and the other methods have spin only where it found one. Free molecules and solids were relaxed in rev-vdW-DF2 too, in cells and meshes of their own, and each method has one cutoff for them and the slab. Atoms count as bonded within 1.22 times the sum of their covalent radii plus 0.1 Å, and hollows of different stacking aren't told apart. Wavenumbers are with the slab held still, so by the reduced mass the stretch of a bond to one of its atoms is too low, by up to about half where that atom is much the lighter.", "search": "The learned potential PET-MAD relaxed 40 starts, which were made by docking it at random sites. It then tried 16 changes to the lowest. Another learned potential relaxed 96 more starts. DFT relaxed 5 of the proposed structures.", "known_errors": ["Against 9 binding energies of H, O and small molecules on Ru, Rh and Ir, derived from measurements, the mean absolute error was 0.33 eV (29% of the mean size) in rev-vdW-DF2, 0.49 (43%) in r²SCAN+rVV10, 0.33 (29%) in optB88-vdW and 0.29 (25%) in RPBE. In rev-vdW-DF2, all of them were too strong. RPBE's error is mostly that of NH₃ and two alkanes, which it binds too weakly or not at all. In rev-vdW-DF2, 7 differences between them of over 0.2 eV (0.61 on average) were 25% off, and 100% had the right sign. So rev-vdW-DF2 missed our pass mark (0.2 eV and 25%, with differences under 50% off and 85% right in sign). Trends between faces are barely tested. No measured case had a halogen, a precursor or a large ligand, or was on Mo or a compound.", "A random 75 early fragments were searched again, about three times as hard and from another seed. In rev-vdW-DF2 that found a state over 0.1 eV lower (3% of a mean formation energy) in 6 of them, by at most 0.8 eV. The larger ones among them had had about 50 to 65 starts on PET-MAD, where later ones have 112."], "first_starts_that_became_something_else_on_PET-MAD": {"C2H2* + H*": 8}, "formation_energy_eV": {"reaction": "2 CH4(g) → CH2CH* + 2.5 H2(g)", "rev-vdW-DF2": 1.49, "r²SCAN+rVV10": 1.56, "optB88-vdW": 1.57, "RPBE": 2.25, "range": "0.76 eV, 44% of their mean size (0.08 eV without RPBE)", "signs": "agree"}, "in_rev-vdW-DF2": {"bonded": "C to 1 Al and 2 Co; C to 1 Co", "bonds_to_the_slab_Å": {"C1–Co(s)": [1.94, 2.05], "C1–Al(s)": [2.19], "C3–Co(s)": [2.06]}, "own_bonds_Å": {"C1–H2": 1.12, "C1–C3": 1.44, "C3–H4": 1.1, "C3–H5": 1.1}, "bader_charge_e": -0.82, "bader_charges_e": {"C1": -0.63, "H2": -0.02, "C3": -0.19, "H4": 0.03, "H5": -0.02}, "work_function_eV": {"clean": 5.0, "with_it": 4.71}, "d_band_centre_of_the_bonded_atoms_when_clean_eV": -0.72, "largest_move_of_a_slab_atom_Å": 0.18, "wavenumbers_cm-1": "142 227 292 383 497 704 781 926 955 1156 1192 1449 2729 2899 3003", "poses_and_their_eV_above_it_on_the_structures_mesh": [["C to 1 Al and 2 Co; C to 1 Co", 0.0], ["C to 1 Al and 2 Co; H to 1 Co; C to 1 Co", 0.2], ["C to 1 Al and 2 Co; H to 1 Co; C to 1 Al", 0.35], ["C to 1 Al and 1 Co (×2); H to 1 Co", 0.53]], "structure_Å": "C1 0.00 0.00 1.34; H2 0.76 -0.57 1.93; C3 -0.20 1.32 1.89; H4 0.51 1.71 2.63; H5 -1.23 1.65 2.12; Al(s) 1.44 -0.86 -0.06; Co(s) 0.47 1.43 -0.06; Co(s) -1.08 -0.73 -0.11"}, "run_times": ["a search for a fragment's poses with the learned potential PET-MAD (69 atoms): 129 s on 16 vCPUs (Intel Xeon).", "relaxations with a learned potential, and not DFT (69 atoms): 12 s on one shared H100.", "rev-vdW-DF2 relaxation of a slab, 6 runs (64 to 69 atoms): 17 to 117 s each on 16 vCPUs (AMD EPYC).", "rev-vdW-DF2 single point on a slab, with a search for lower electronic states, 3 runs (64 to 69 atoms): 11 to 434 s each on 16 vCPUs (AMD EPYC).", "r²SCAN+rVV10 single point on a slab, with a search for lower electronic states, 2 runs (64 to 69 atoms): 62 to 128 s each on 16 vCPUs (AMD EPYC).", "optB88-vdW single point on a slab, with a search for lower electronic states, 2 runs (64 to 69 atoms): 23 to 37 s each on 16 vCPUs (AMD EPYC).", "RPBE single point on a slab, with a search for lower electronic states, 2 runs (64 to 69 atoms): 15 to 42 s each on 16 vCPUs (AMD EPYC).", "rev-vdW-DF2 force constants of an adsorbate by finite differences in the DFT code (69 atoms): 332 s on 16 vCPUs (AMD EPYC)."]}